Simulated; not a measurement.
{"formula": "Tl2TiBrCl5", "space_group": "I4mm", "property": "electric field gradients and quadrupole couplings", "method": {"name": "r²SCAN+rVV10", "program": "dft", "known_error": "In our tests on 74 crystals, 83 quadrupole couplings of various elements lay typically 10% from the measured ones, and within 25% four times in five, though small ones can be far off."}, "notes": ["The gradients are for atoms at rest. Vzz is the tensor's principal value of largest size. A coupling is the size of eQVzz/h, for the isotope's tabulated quadrupole moment Q (Stone, IAEA, INDC(NDS)-0833, 2021). A site's number counts its element's sites in the structure's order.", "Spin–orbit coupling is left out, which can move the gradients at and beside Tl. In our tests it moved some heavy elements' by next to nothing, and Bi's in Bi₂Se₃ by over half.", "We haven't compared a gradient at Tl with measurement, so the known error doesn't cover it.", "The remaining notes are on the crystal's structure and ground state.", "The gap of a halide in r²SCAN+rVV10 is typically 25 to 35% too narrow, by our tests."], "structure": {"cell": {"a": 6.881, "c": 9.954}, "sites": [["Tl", "4b", 0, 0.5, 0], ["Ti", "2a", 0, 0, 0.2526], ["Br", "2a", 0, 0, 0.9982], ["Cl", "2a", 0, 0, 0.4877], ["Cl", "8c", 0.2399, 0.2399, 0.2478]], "relaxed_in": "r²SCAN+rVV10", "starting_structure": "a calculated one from the Alexandria database"}, "values": {"sites": {"Tl": {"Vzz_1e21_V_per_m2": -4.07, "asymmetry": 0.06}, "Ti": {"Vzz_1e21_V_per_m2": 1.49, "asymmetry": 0.0, "isotope": "49Ti", "quadrupole_coupling_size_MHz": 8.92, "highest_NQR_line_MHz": 1.91}, "Br": {"Vzz_1e21_V_per_m2": 13.8, "asymmetry": 0.0, "isotope": "79Br", "quadrupole_coupling_size_MHz": 103, "highest_NQR_line_MHz": 51.5}, "Cl1": {"Vzz_1e21_V_per_m2": 6.0, "asymmetry": 0.0, "Vzz_axis": "along c (towards a neighbouring Ti)", "isotope": "35Cl", "quadrupole_coupling_size_MHz": 11.9, "highest_NQR_line_MHz": 5.93}, "Cl2": {"Vzz_1e21_V_per_m2": 6.06, "asymmetry": 0.13, "Vzz_axis": "at right angles to c (towards a neighbouring Ti)", "isotope": "35Cl", "quadrupole_coupling_size_MHz": 12.0, "highest_NQR_line_MHz": 6.0}}}, "ground_state": {"method": "r²SCAN+rVV10", "program": "dft", "energy_above_hull_meV_per_atom": 2, "magnetic_order": "none"}, "notes_on_the_results": {"notes": ["By Löwdin's projections, Cl1's p orbital along the axis of Vzz holds 1.73 electrons, and the two across it 1.83 each on average; Cl2's p orbital along the axis of Vzz holds 1.73 electrons, and the two across it 1.83 each on average. These counts move charge from anions to cations, so they compare only between sites with like neighbours, and to about 0.03 electron. In our tests an imbalance of under 0.2 electron followed the gradient poorly."]}, "run_times": {"this_property": ["r²SCAN+rVV10 single point with electric field gradients (9 atoms, 200 k-points): 13 s on 4 vCPUs (AMD EPYC).", "r²SCAN+rVV10 single point (9 atoms, 200 k-points): 31 s on 4 vCPUs (Intel Xeon).", "Together these used 2.9 vCPU-minutes."]}}